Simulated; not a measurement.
{"series": "Ca on Al's site in different crystals, at a charge of −1, as a scatterer of heat", "what_changes": "the host, in order of its own conductivity", "about": "These values are gathered from the members' own records, and the series may have further members that aren't given here. A pair of members is compared in the methods that have both. The methods disagree on it if two put it in opposite orders, each by more than any stated margin, and it's otherwise too close to tell if one is within that margin. Signs are counted likewise. A percentage is null where the mean size is within the margin. Agreement between methods doesn't show that they're right.", "quantities": [{"quantity": "the thermal resistivity that 1e20 defects per cm³ add at 300 K, in m K/kW", "methods_and_checks": ["Each value is from VASP's force constants in that method, our T-matrix for one defect, and phono3py's Boltzmann equation, with our own sum over the three lowest branches. HSE06 and PBEsol take part of their force constants from r²SCAN, so the three aren't independent. Scattering by free carriers is left out, and for dopants that give them the measured added resistivity is typically four times r²SCAN's. For other impurities r²SCAN's is typically off by a factor of 1.6, either way. Both missed our pass mark of 1.5. Defects nearly always lower the conductivity, so the tally of signs says little here."], "members": [{"member": "Al2O3", "r²SCAN": 6.39, "HSE06": 6.22, "PBEsol": 6.41}, {"member": "AlN", "r²SCAN": 3.45, "HSE06": 3.45, "PBEsol": 3.7}], "agreement": {"all methods": {"on_each_member's_sign": {"agree": 2, "disagree": 0}, "on_each_pair's_order": {"agree": 1, "disagree": 0}}, "HSE06 against r²SCAN": {"on_each_member's_sign": {"agree": 2, "disagree": 0}, "on_each_pair's_order": {"agree": 1, "disagree": 0}, "mean_difference": -0.085, "mean_absolute_difference_as_percent_of_the_mean_size": 1.7, "mean_absolute_difference_in_changes_between_members_as_percent_of_their_mean_size": 5.8}, "PBEsol against r²SCAN": {"on_each_member's_sign": {"agree": 2, "disagree": 0}, "on_each_pair's_order": {"agree": 1, "disagree": 0}, "mean_difference": 0.135, "mean_absolute_difference_as_percent_of_the_mean_size": 2.7, "mean_absolute_difference_in_changes_between_members_as_percent_of_their_mean_size": 7.8}}}, {"quantity": "the fall in the conductivity, as a mean over directions, at 300 K with 1e20 defects per cm³, in per cent", "methods_and_checks": ["Each value is from VASP's force constants in that method, our T-matrix for one defect, and phono3py's Boltzmann equation, with our own sum over the three lowest branches. HSE06 and PBEsol take part of their force constants from r²SCAN, so the three aren't independent. Scattering by free carriers is left out, and for dopants that give them the measured added resistivity is typically four times r²SCAN's. For other impurities r²SCAN's is typically off by a factor of 1.6, either way. Both missed our pass mark of 1.5. Defects nearly always lower the conductivity, so the tally of signs says little here."], "members": [{"member": "Al2O3", "r²SCAN": 19.9, "HSE06": 18.6, "PBEsol": 18.7}, {"member": "AlN", "r²SCAN": 53.9, "HSE06": 53.6, "PBEsol": 53.3}], "agreement": {"margin": 1.0, "all methods": {"on_each_member's_sign": {"agree": 2, "disagree": 0}, "on_each_pair's_order": {"agree": 1, "disagree": 0}}, "HSE06 against r²SCAN": {"on_each_member's_sign": {"agree": 2, "disagree": 0}, "on_each_pair's_order": {"agree": 1, "disagree": 0}, "mean_difference": -0.8, "mean_absolute_difference_as_percent_of_the_mean_size": 2.2, "mean_absolute_difference_in_changes_between_members_as_percent_of_their_mean_size": 2.9}, "PBEsol against r²SCAN": {"on_each_member's_sign": {"agree": 2, "disagree": 0}, "on_each_pair's_order": {"agree": 1, "disagree": 0}, "mean_difference": -0.9, "mean_absolute_difference_as_percent_of_the_mean_size": 2.4, "mean_absolute_difference_in_changes_between_members_as_percent_of_their_mean_size": 1.8}}}, {"quantity": "the guest's mean stiffness against being moved alone, as a change in per cent from that of the atom that it replaces", "methods_and_checks": ["Each value is from VASP's force constants in that method, our T-matrix for one defect, and phono3py's Boltzmann equation, with our own sum over the three lowest branches. HSE06 and PBEsol take part of their force constants from r²SCAN, so the three aren't independent. Scattering by free carriers is left out, and for dopants that give them the measured added resistivity is typically four times r²SCAN's. For other impurities r²SCAN's is typically off by a factor of 1.6, either way. Both missed our pass mark of 1.5."], "members": [{"member": "Al2O3", "r²SCAN": -2.0, "HSE06": -2.0, "PBEsol": -4.0}, {"member": "AlN", "r²SCAN": -24.0, "HSE06": -24.0, "PBEsol": -24.0}], "agreement": {"margin": 2.0, "all methods": {"on_each_member's_sign": {"agree": 1, "disagree": 0, "too_close_to_tell": 1}, "on_each_pair's_order": {"agree": 1, "disagree": 0}}, "HSE06 against r²SCAN": {"on_each_member's_sign": {"agree": 1, "disagree": 0, "too_close_to_tell": 1}, "on_each_pair's_order": {"agree": 1, "disagree": 0}, "mean_difference": 0.0, "mean_absolute_difference_as_percent_of_the_mean_size": 0.0, "mean_absolute_difference_in_changes_between_members_as_percent_of_their_mean_size": 0.0}, "PBEsol against r²SCAN": {"on_each_member's_sign": {"agree": 1, "disagree": 0, "too_close_to_tell": 1}, "on_each_pair's_order": {"agree": 1, "disagree": 0}, "mean_difference": -1.0, "mean_absolute_difference_as_percent_of_the_mean_size": 7.7, "mean_absolute_difference_in_changes_between_members_as_percent_of_their_mean_size": 9.1}}}]}